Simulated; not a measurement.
{"property": "capture of carriers at a defect's level", "host": "hexagonal La₂O₃", "formula": "La2O3", "space_group": "P-3m1", "defect": "Zn on a site of La", "symbol": "Zn_La", "level": "(+1/0)", "series": ["Capture at the levels of Zn_La in hexagonal La₂O₃", "Capture at the (+1/0) level of Zn_La in hexagonal La₂O₃, alone and with a neighbouring defect", "Capture at the (+1/0) level of defects on a site of La in hexagonal La₂O₃", "Capture at the (+1/0) level of Zn on a cation's site, in several hosts"], "method": "Every value is calculated by DFT, and not measured, in our plane-wave PAW DFT code. Each is under its method's name: the screened hybrid HSE06; DD-r²SCAN, which is r²SCAN with a share of 1/ε∞ = 0.225 of unscreened exact exchange; the middle-range hybrid HISS; or plain r²SCAN, whose gap is too narrow. The cell has 120 sites, on r²SCAN's lattice, with one mean-value k-point and smooth cutoffs centred on 510 eV (HSE06 and HISS) and 540 eV (DD-r²SCAN and r²SCAN). Each charge's start came from a search of many sites, shapes and spins in r²SCAN and HSE06. HSE06 relaxed those starts. To find two states that a downhill path joins, one charge's structure is then given the other charge and relaxed. Each method relaxed both states at those spins, and followed each along the line through the minima, with closed shells kept unpolarised. Lower electronic states were searched for at both minima's structures, and not at the other points. The points take a looser SCF tolerance than the default, which moved a test's energy by under 0.2 meV. Where the carrier leaves its orbital on the defect, the difference of the two curves is extended as a straight line. Levels have Kumagai and Oba's correction (Phys. Rev. B 89, 195205), and count from that method's own band edges. The ions beyond the cell are added, as a second vibration that a point charge displaces, to the relaxation energies, Huang–Rhys factors, light, barriers and cross-sections. Cross-sections follow Alkauskas, Yan and Van de Walle (Phys. Rev. B 90, 075202), on each method's anharmonic curves. All take HSE06's electron–phonon coupling with the bands within 26 meV of the edge, uncorrected for the cell's charge, and a point charge's Sommerfeld factor at HSE06's harmonic mean mass. That analysis is by our own code. There is no spin–orbit coupling, dispersion term, vibrational entropy or narrowing of the gap by vibrations.", "lab_check": {"result": "This kind missed most of the marks that were set before it was compared with measurements. Only its levels passed. The figures are HSE06's, mostly for Si, Ge and GaN, and no gate oxide or silicon nitride was checked.", "levels": "Passed in HSE06 and DD-r²SCAN, and missed in the other two. 55 of 57 were found, and missed by 0.13 eV on average (10% of the gap), and by up to 0.67. DD-r²SCAN's missed by 0.13, HISS's by 0.18 and r²SCAN's by 0.28. Differences within a host missed by 0.14 eV, which is 90% of their mean size, though those over 0.2 eV had the right sign in 93% of pairs. The only three in oxides (Ga₂O₃ and ZnO) were all about 0.4 eV too shallow (34 to 71% of their depth). HSE06's gaps of GaN and AlN are 8% too narrow, and the other hybrids' 5 to 16% too wide. Oxides' gaps may be further off.", "relaxation_energies": "Missed. 20 were too large by 0.17 eV on average (53% of the measured mean), as an offset and not a factor, and the other hybrids' were larger still. In GaN about 0.07 eV of that comes from how the measured ones are defined. Changes within a host were good to 28%, and those over 0.1 eV had the right sign in 96% of pairs. Ten phonon energies were 37% too low, largely as they leave out the ions beyond the cell.", "light": "Missed. All 16 energies were too low, by 0.45 eV on average (17%; DD-r²SCAN's missed by 12% and HISS's by 11%) and by up to 1.3 in ZnO, though changes over 0.2 eV within a host all had the right sign. Ten widths in GaN were within 11% on average, but their order was unreliable.", "cross_sections": "Missed badly. 30 of 44 got a value. The 16 that release under three times their relaxation energy were off by a median factor of 10, and by up to 10⁵. The other 14 were off by a median factor of about 6,000, and by up to 10¹⁰ or more, nearly all too low, as were all 7 at attractive centres.", "barriers": "Missed. The cross-sections' own had a value for only 11, which missed by 0.02 eV on average, or as much as their size. Of the 16 classical barriers on the curves, 8 were under 0.1 eV, and the rest were 0.12 to 2.3 eV. So a high barrier or a small cross-section here doesn't show that the real capture is slow."}, "known_error": "A random sample, of 69 levels of 25 defects, was repeated in HSE06 in a cell about twice as large, at one k-point. In gaps over 2 eV the levels moved by 0.3% of the gap on average, the relaxation energies by 1.5% of their mean and the barriers by 5% of theirs. In narrower gaps those were 1.3%, 7% and 27%, the last mostly in a few cases. Cross-sections typically moved under twofold, but at worst by over 10⁵ (in Ge). By the later, fuller set of those repeats, about one in nine distances between the minima, and one in seven Huang–Rhys factors, moved by 10% or more. Searching 26 crossings in all coordinates changed their barriers by about 20% of their mean, and lowered 5 by over 0.1 eV. In a small cell, VASP's HSE06 repeated 172 sums of the two relaxation energies to 0.3% of their mean in the wider gaps, and to 0.5% in the narrower. In one more it ended in another electronic state, and was 55% higher. A barrier that rests on an extended curve is rough. Searching 47 defects again, with three times the random moves, found a state that was over 0.1 eV lower at 5 of their 154 stable charges (3%), all in oxides.", "definitions": "Q is the mass-weighted distance along the straight line from the higher charge's minimum (x = 0) to the lower's (x = 1). A charge's relaxation energy is its energy at the other's structure above its own minimum. Its phonon energy is from the cell's curvature along Q about that minimum, and its Huang–Rhys factor counts the phonons in its relaxation. A barrier on the curves is the least classical energy at which the two states meet, with the carrier at its band's edge. Tunnelling or a crossing off the line can make a real activation energy far lower, and a repulsive centre's field adds to it. Marcus's is (released − λ)²/4λ, for the mean relaxation energy λ, where the two are within twofold. A capture is inverted if it releases more than the final charge's relaxation energy. Light's energies are vertical ones, between the level and that band's edge. They're given where they lie in the gap and both charges keep the carrier on the defect, and don't show that it glows. A width is at half height, for a Gaussian. It takes one vibration along the line for all those in the cell, and so is narrower than they would give wherever soft and stiff ones both take part. A cross-section is for direct capture by many phonons alone, into one final structure, and is the coefficient over √(3kT/m), with the density-of-states mass. It leaves out capture through excited or hydrogen-like states, other vibrations, Auger capture and light, so a real one can be far larger. The carrier is taken to be in its band, though many oxides trap holes by themselves. A host's atom between the sites, with an empty site beside it, has sometimes just swung aside by about 1 Å, with its bonds whole. A small v is a vacancy.", "notes_with_values_in_HSE06_unless_they_name_another_method": ["In this host HSE06 traps a hole with no defect, about 0.29 eV from its band's edge. So a defect binds one only by as much as its level is deeper than that.", "Some of these results are doubtful; see the notes after them."], "band_gap_eV": {"HSE06": 5.24, "DD-r²SCAN": 6.03, "HISS": 5.89, "r²SCAN": 4.23}, "level_above_valence_band_eV": {"HSE06": 0.64, "DD-r²SCAN": 1.18, "HISS": 1.2, "r²SCAN": 0.21}, "distance_between_the_minima_u½Å": {"HSE06": 3.72, "DD-r²SCAN": 3.62, "HISS": 3.67, "r²SCAN": 6.64}, "longest_move_of_an_atom_Å": {"HSE06": 0.21, "DD-r²SCAN": 0.2, "HISS": 0.21, "r²SCAN": 0.93}, "part_of_each_relaxation_energy_from_ions_beyond_the_cell_eV": 0.31, "states": [{"charge": 1, "net_spin_μB": 2, "structure_in_HSE06": "One Zn lies 0.72 Å from a 7-fold site of La, with 4 O at 2.00 to 2.08 Å.", "relaxation_is_a_rough_one_from_an_extended_curve_in": "HSE06, DD-r²SCAN and r²SCAN", "relaxation_energy_eV": {"HSE06": 0.95, "DD-r²SCAN": 1.06, "HISS": 1.12, "r²SCAN": 0.81}, "phonon_energy_meV": {"HSE06": 21, "DD-r²SCAN": 22, "HISS": 23, "r²SCAN": 17}, "Huang_Rhys_factor": {"HSE06": 36.0, "DD-r²SCAN": 39.0, "HISS": 41.0, "r²SCAN": 35.0}}, {"charge": 0, "net_spin_μB": 1, "structure_in_HSE06": "One Zn lies 0.75 Å from a 7-fold site of La, with 4 O at 2.00 to 2.11 Å.", "relaxation_energy_eV": {"HSE06": 1.15, "DD-r²SCAN": 1.18, "HISS": 1.23, "r²SCAN": 0.84}, "phonon_energy_meV": {"HSE06": 24, "DD-r²SCAN": 25, "HISS": 25, "r²SCAN": 19}, "Huang_Rhys_factor": {"HSE06": 40.0, "DD-r²SCAN": 40.0, "HISS": 42.0, "r²SCAN": 32.0}}], "electron_capture": {"reaction": "Zn_La(+1) + e⁻ → Zn_La(0)", "centre": "attractive", "energy_released_eV": {"HSE06": 4.6, "DD-r²SCAN": 4.85, "HISS": 4.69, "r²SCAN": 4.01}, "barrier_rests_on_an_extended_curve_in": "HSE06, DD-r²SCAN, HISS and r²SCAN", "barrier_on_the_curves_eV": {"DD-r²SCAN": "over 2.5", "r²SCAN": "over 2.5"}, "Marcus's_barrier_eV": {"HSE06": "over 2.5", "DD-r²SCAN": "over 2.5", "HISS": "over 2.5", "r²SCAN": "over 2.5"}, "emitted_light_eV": {"HSE06": 3.45, "DD-r²SCAN": 3.67, "HISS": 3.46, "r²SCAN": 3.17}, "its_width_at_0_K_eV": {"HSE06": 0.46, "DD-r²SCAN": 0.47, "HISS": 0.48, "r²SCAN": 0.34}, "absorbed_light_that_frees_the_carrier_eV": {"HISS": 5.81}, "doubts_on_the_cross_section": "In HSE06 the capture releases over three times its relaxation energy, where one vibration gives far too little, and other routes usually take over. The coupling along the line is very weak, as it is where symmetry forbids it, so other vibrations, or a band just past the edge, may carry the capture. The coupling is that of one of several orbitals of nearly the same energy, so the carrier's own may differ. An attractive centre often captures much faster through its hydrogen-like states.", "direct_multiphonon_cross_section_at_300_K_cm²": {"HSE06": "under 1e-24", "DD-r²SCAN": "under 1e-24", "HISS": "under 1e-24"}, "in_HSE06": {"coupling_eV_per_u½Å": 0.0025, "coupling_taken_at": "Zn_La(+1)", "Sommerfeld_factor_at_300_K": 6.4}}, "hole_capture": {"reaction": "Zn_La(0) + h⁺ → Zn_La(+1)", "centre": "neutral", "energy_released_eV": {"HSE06": 0.64, "DD-r²SCAN": 1.18, "HISS": 1.2, "r²SCAN": 0.21}, "barrier_rests_on_an_extended_curve_in": "HSE06, DD-r²SCAN, HISS and r²SCAN", "barrier_on_the_curves_eV": {"HSE06": 0.03, "DD-r²SCAN": 0.0, "HISS": 0.0}, "Marcus's_barrier_eV": {"HSE06": 0.04, "DD-r²SCAN": 0.0, "HISS": 0.0, "r²SCAN": 0.11}, "emitted_light_eV": {"HISS": 0.08}, "absorbed_light_that_frees_the_carrier_eV": {"HSE06": 1.79, "DD-r²SCAN": 2.37, "HISS": 2.43, "r²SCAN": 1.05}, "doubts_on_the_cross_section": "The coupling is that of one of several orbitals of nearly the same energy, so the carrier's own may differ.", "direct_multiphonon_cross_section_at_300_K_cm²": {"HSE06": 1.1e-15, "DD-r²SCAN": 3.2e-15, "HISS": 3.5e-15}, "its_range_among_the_hybrids_in_decades": 0.5, "in_HSE06": {"coupling_eV_per_u½Å": 0.008, "coupling_taken_at": "Zn_La(+1)", "Sommerfeld_factor_at_300_K": 1.0, "coefficient_at_300_K_cm³_per_s": 8.8e-09, "cross_section_cm²": {"150 K": 1.3e-15, "450 K": 1e-15}, "its_activation_energy_near_300_K_eV": -0.01}}, "agreement_between_methods": {"the_level_lies": {"in the gap's lower half": "HSE06, DD-r²SCAN, HISS and r²SCAN"}, "the_lower_barrier_on_the_curves_is": {"the hole's": "HSE06, DD-r²SCAN, HISS and r²SCAN"}, "the_electron's_capture_is": {"inverted": "HSE06, DD-r²SCAN, HISS and r²SCAN"}, "the_hole's_capture_is": {"not inverted": "HSE06 and r²SCAN", "inverted": "DD-r²SCAN and HISS"}, "range_of_λ_among_the_hybrids_as_percent_of_its_mean": 11}, "atoms_in_HSE06": {"orbital_that_takes_the_carrier": "By Löwdin's projections at x = 0.5 and one k-point, which can make like atoms differ, it has 72% on O5 (mostly p) and 5% on La7 (mostly d), and 7% on the half of the atoms that is furthest from the defect.", "bonds_and_near_distances_that_change_most_Å_from_+1_to_0": ["O5–La7 2.701 → 2.419", "O5–La5 2.765 → 2.585", "O7–La6 2.669 → 2.804", "La3–O1 2.663 → 2.535", "La7–O9 2.299 → 2.412", "O5–La4 2.751 → 2.661"], "columns": "atom | place at x = 0, in Å from the defect's middle | move to x = 1, in Å | moments at x = 0 and 1, in μB | Bader charges likewise", "nearest_atoms": ["Zn1 | 0.00 0.00 0.00 | -0.01 0.00 -0.02 | 0.00 0.00 | 1.29 1.29", "O1 | -1.72 1.00 0.21 | 0.00 0.04 -0.12 | 0.07 0.03 | -1.36 -1.37", "O2 | -0.04 -2.00 0.09 | 0.03 0.01 -0.03 | 0.02 0.00 | -1.37 -1.38", "O3 | 1.72 1.03 0.08 | -0.02 0.02 0.00 | 0.02 0.03 | -1.37 -1.37", "O4 | -0.02 0.02 -2.08 | 0.01 0.00 -0.04 | 0.00 0.00 | -1.39 -1.40", "La1 | 0.00 -2.28 -2.44 | -0.01 -0.01 -0.01 | 0.00 0.00 | 2.14 2.13", "La2 | 1.99 1.14 -2.43 | -0.01 0.03 0.00 | 0.00 0.00 | 2.13 2.13", "O5 | -2.07 -1.22 2.33 | -0.21 -0.05 0.04 | 0.83 0.00 | -0.87 -1.45", "O6 | 0.02 2.41 2.33 | -0.03 -0.02 -0.03 | 0.83 0.83 | -0.88 -0.87", "La3 | -2.00 1.17 -2.44 | 0.00 0.01 0.01 | 0.00 0.00 | 2.14 2.13", "O7 | 2.21 -1.29 2.41 | 0.04 0.03 -0.04 | 0.00 0.00 | -1.45 -1.45", "La4 | -1.93 -3.40 0.67 | -0.01 0.08 0.04 | 0.00 0.00 | 2.15 2.14", "La5 | -3.92 0.03 0.70 | 0.09 -0.05 0.02 | 0.01 0.00 | 2.14 2.15", "La6 | 0.09 -2.25 3.72 | -0.10 0.00 -0.02 | 0.00 0.00 | 2.16 2.15", "O8 | -1.97 -3.33 4.34 | 0.01 -0.09 0.08 | 0.03 0.00 | -1.39 -1.40", "La7 | -4.06 -2.33 3.77 | 0.09 0.04 -0.01 | 0.03 0.00 | 2.13 2.13", "O9 | -5.97 -3.46 4.38 | 0.00 -0.01 0.01 | 0.02 0.00 | -1.39 -1.40"]}, "curves_in_HSE06": {"columns": "x | Q in u½Å | the cell's energy in eV above its own minimum, of Zn_La(+1) | of Zn_La(0). Brackets mark a point that the curve leaves out, as one charge's electrons are changing their state there or before it, and a dash one that wasn't obtained.", "points": ["-1.89 | -7.02 | 2.601 | –", "-1.39 | -5.16 | 1.401 | –", "-0.91 | -3.39 | 0.602 | –", "-0.45 | -1.67 | 0.145 | (1.023)", "0.00 | 0.00 | 0.000 | 0.841", "0.25 | 0.93 | 0.043 | 0.484", "0.50 | 1.86 | 0.170 | 0.220", "0.75 | 2.79 | 0.367 | 0.056", "1.00 | 3.72 | (0.588) | 0.000", "1.40 | 5.19 | (0.736) | 0.152", "1.78 | 6.63 | – | 0.618", "2.16 | 8.02 | – | 1.420", "2.54 | 9.43 | – | 2.623"]}, "host_crystal": {"primitive_cell_Å": ["3.9352 0.0000 0.0000", "-1.9676 3.4080 0.0000", "0.0000 0.0000 6.1270"], "supercell_matrix": [[2, 4, 0], [2, -2, 0], [-1, -2, -2]], "nearest_image_Å": 13.6, "means_over_directions_in_r²SCAN": {"optical_permittivity": 4.45, "static_permittivity": 26.2, "mean_longitudinal_optical_phonon_meV": 64}, "masses_of_one_band_and_valley_in_HSE06": {"electron": {"density_of_states": 1.0, "harmonic_mean": 1.0}, "hole": {"density_of_states": 2.3, "harmonic_mean": 1.9}}}, "notes_on_the_results": {"notes_with_values_in_HSE06_unless_they_name_another_method": ["The search for starts, in HSE06 or r²SCAN, met a state well under its own lowest Zn_La(+1), at this charge or another, in which the host had rearranged further or another defect had formed. That state wasn't taken as a start.", "The search for starts, in HSE06 or r²SCAN, met a state well under its own lowest Zn_La(0), at this charge or another, in which the host had rearranged further or another defect had formed. That state wasn't taken as a start.", "In r²SCAN an atom ended over 0.25 Å from its start, so the values are for another structure than HSE06's.", "In r²SCAN the carrier changes its orbital on the defect between the minima. The curves keep to one orbital, so barriers beyond that change are less sure.", "In r²SCAN an atom moves by over 0.6 Å, so one straight vibration describes the change only roughly.", "With no defect, this host traps two holes in HSE06 as an O–O bond, and this level is little deeper than that, if at all. "]}, "run_times": ["HSE06 relaxation and search for lower electronic states in our DFT code, 3 runs (120 atoms): 34 to 59 s each on one H100.", "HSE06 in our DFT code: both charges' relaxations, the points of both curves, and the searches for lower electronic states (120 atoms): 291 s on one H100.", "HSE06 relaxation of the perfect supercell, and band edges in the primitive cell, in our DFT code (120 atoms): 19 s on one H200.", "HSE06 electron–phonon couplings with the band edges in our DFT code (120 atoms): 157 s on one H100.", "DD-r²SCAN in our DFT code: both charges' relaxations, the points of both curves, and the searches for lower electronic states (120 atoms): 355 s on one H100.", "DD-r²SCAN relaxation of the perfect supercell, and band edges in the primitive cell, in our DFT code (120 atoms): 19 s on one H200.", "HISS in our DFT code: both charges' relaxations, the points of both curves, and the searches for lower electronic states (120 atoms): 319 s on one H100.", "HISS relaxation of the perfect supercell, and band edges in the primitive cell, in our DFT code (120 atoms): 31 s on one H200.", "r²SCAN in our DFT code: both charges' relaxations, the points of both curves, and the searches for lower electronic states (120 atoms): 1,914 s on 32 vCPUs (Intel Xeon).", "r²SCAN relaxation of the perfect supercell, and band edges in the primitive cell, in our DFT code (120 atoms): 18 s on 32 vCPUs (AMD EPYC)."]}